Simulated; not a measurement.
{"formula": "HfAuIn2", "space_group": "P4/mmm", "property": "Mössbauer parameters", "of": {"nucleus": "197Au"}, "method": {"name": "r²SCAN", "program": "dft", "known_error": "Those of linear gold(I) were 11 to 38% too small, and those of square-planar gold(III) up to 1.9 mm/s off, most of all where the measured one is near zero."}, "notes": ["Spin–orbit coupling is left out, which can move the gradients at and beside Hf, Au and In. In our tests it moved some heavy elements' by next to nothing, and Bi's in Bi₂Se₃ by over half.", "The line was fitted to shifts from −1.47 to +2.45 mm/s, so one outside that range may be further off."], "values": {"sites": {"Au": {"isomer_shift_mm_per_s": null, "quadrupole_splitting_mm_per_s": 1.9, "Vzz_1e21_V_per_m2": 18.0, "asymmetry": 0, "Vzz_axis": "along c"}}}, "structure": {"cell": {"a": 4.374, "c": 4.239}, "sites": [["Hf", "1a", 0, 0, 0], ["Au", "1c", 0.5, 0.5, 0], ["In", "2e", 0, 0.5, 0.5]], "relaxed_in": "r²SCAN", "starting_structure": "a calculated one from the Alexandria database"}, "ground_state": {"method": "r²SCAN", "program": "dft", "energy_above_hull_meV_per_atom": 92, "magnetic_order": "none"}, "notes_on_the_results": {"notes": ["The parameters are for atoms at rest. Velocities are for the γ ray of 77.3 keV. The splitting has the sign of eQVzz, for the ground level's tabulated quadrupole moment Q of +547 mb (Stone, IAEA, INDC(NDS)-0833, 2021).", "At Au the isomer shift comes out as +2.89 mm/s.", "By Löwdin's projections in the DFT code, Au's d orbitals hold 9.60 electrons, and dxy + dx²−y² − (dxz + dyz)/2 − dz² is −0.05, with z along the axis of Vzz. These counts move charge from anions to cations, so they compare only between sites with like neighbours, and to about 0.03 electron. A positive imbalance makes Vzz more positive, but uneven p orbitals, which aren't counted, often outweigh it.", "The isomer shift is against a source in Pt, from the density at the nucleus by a straight line that is fitted to the measured shifts of 12 sites. It misses those by nearly a fifth of their range, so the shift isn't given as a value."]}, "run_times": {"this_property": ["r²SCAN single point with electric field gradients (4 atoms, 12,312 k-points): 43 s on 4 vCPUs (Intel Xeon).", "r²SCAN single point with electric field gradients on a coarser k-mesh as a check (4 atoms, 4,732 k-points): 17 s on 4 vCPUs (Intel Xeon).", "r²SCAN single point (4 atoms, 2,592 k-points): 32 s on 4 vCPUs (Intel Xeon).", "Together these used 6.1 vCPU-minutes."]}}